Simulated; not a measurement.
{"formula": "Ba2Zn2SbAsF2", "space_group": "P4mm", "property": "second-order optical susceptibility", "method": {"name": "r²SCAN perturbation theory to third order, for the electrons at low frequency with the ions held", "program": "The DFT code, with our own scripts for the figures over directions", "known_error": "The error of these figures isn't known, since our tests against measurement counted no such run."}, "notes": ["The response has local fields but no excitons, and keeps r²SCAN's own gap, which is about 0.1 eV on its k-mesh, though a mesh can miss the band edges.", "The remaining notes are on the crystal's structure and ground state.", "With spin–orbit coupling a gap in r²SCAN is usually too narrow, so it needn't be nearer the real one than the gap without."], "caution": "Some of these results are doubtful; see the notes after them.", "values": {"powder_d_pm_per_V": null, "largest_d_with_pump_and_harmonic_polarised_alike_pm_per_V": null}, "structure": {"cell": {"a": 4.335, "c": 9.716}, "sites": [["Ba", "1a", 0, 0, 0], ["Ba", "1b", 0.5, 0.5, 0.3121], ["Zn", "2c", 0.5, 0, 0.6757], ["Sb", "1a", 0, 0, 0.507], ["As", "1b", 0.5, 0.5, 0.8268], ["F", "2c", 0.5, 0, 0.1579]], "relaxed_in": "r²SCAN", "starting_structure": "a calculated one from the Open Quantum Materials Database"}, "ground_state": {"method": "r²SCAN", "program": "dft", "energy_above_hull_meV_per_atom": 10, "magnetic_order": "none"}, "notes_on_the_results": {"notes": ["This run failed a check, so its figures are only in these notes, as calculated, and aren't given as values. In r²SCAN the gap is only 0.13 eV, under our limit of 0.3 eV, below which a response of third order may be far off. In r²SCAN the least direct gap is only 0.13 eV, under our limit of 0.7 eV, below which a response of third order depends strongly on the gap, and may not be converged.", "d = χ⁽²⁾/2 in pm/V, with x, y and z along a, b and c: d₃₁ = +127, d₃₃ = +15.1, and symmetry gives the rest.", "Kurtz and Perry's root mean square over orientations, as for a powder, is 127 pm/V. With the pump and its harmonic polarised alike, d reaches 150 pm/V, at θ = 54° from z, at any φ.", "The electrons' refractive index at low frequency is 3.240 for light polarised across c and 2.222 along it. Miller's ratio, the powder's d over the cube of the mean susceptibility of 7.65, is 0.284 pm/V. The run bounds its own numerical error at 0.57 pm/V in an entry of d.", "Spin–orbit coupling, which this response leaves out, closes the crystal's calculated gap, and if it closes the real one these values don't hold.", "The remaining notes are on the crystal's structure and ground state.", "In r²SCAN, a gap as narrow as this crystal's is often half the real one, or less."]}, "run_times": {"this_property": ["r²SCAN DFPT Raman tensors and χ⁽²⁾ with their ground state (8 atoms, 108 k-points, 5,445-point k-mesh for the density and further k-points of its own for the field's response): 11 min on 16 vCPUs (Intel Xeon)."]}}